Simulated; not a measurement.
{"formula": "InAlSb2", "space_group": "I-42d", "property": "self-trapping of a carrier as a small polaron", "of": {"carrier": "hole"}, "method": {"name": "r²SCAN+rVV10 supercell at one k-point, searched from several distortions in PBEsol, with the carrier's self-interaction avoided by taking its energy from an orbital of the distorted, neutral cell and its forces from a run with a twentieth of it", "program": "VASP 6.6.1, with our DFT code for the permittivities", "known_error": "In 34 cases in oxides and halides, of which only three were free holes, it agreed with measurement on whether a carrier traps itself."}, "notes": ["A starting distortion around a single atom was calculated for Sb and In, and for no other element.", "The values leave out spin–orbit coupling.", "The remaining notes are on the crystal's structure and ground state.", "Without spin–orbit coupling, a narrow gap in r²SCAN+rVV10 of a compound of Sb, Te, Hg or Tl can be too wide as well as too narrow.", "With spin–orbit coupling a gap in r²SCAN+rVV10 is usually too narrow, so it needn't be nearer the real one than the gap without."], "values": {"trapping_energy_eV": 0.0}, "structure": {"cell": {"a": 6.335, "c": 12.634}, "sites": [["In", "4a", 0, 0, 0], ["Al", "4b", 0, 0, 0.5], ["Sb", "8d", 0.271, 0.25, 0.125]], "relaxed_in": "r²SCAN+rVV10", "starting_structure": "a calculated one from the Alexandria database"}, "ground_state": {"method": "r²SCAN+rVV10", "program": "our DFT code", "energy_above_hull_meV_per_atom": 0, "magnetic_order": "none"}, "notes_on_the_results": {"notes": ["The supercell has 48 atoms, and its images lie 11.8 Å apart. In that cell, at one mean-value k-point, away from Γ, VASP relaxed two starting distortions with PBEsol, in which none bound the hole, and then the likeliest of them with r²SCAN+rVV10. In r²SCAN+rVV10, at that k-point, the undistorted cell's highest filled orbital is 80% on Sb and 16% on In, counting only what lies within spheres about the atoms.", "No self-trapped hole was found. From the likeliest starting structure it spread too far to count as localised in both functionals, even when the forces that it exerts on the atoms were artificially increased. So the trapping energy is given as 0. A large polaron, wider than the cell, isn't ruled out."]}, "run_times": {"this_property": ["Our DFT code, r²SCAN single point, 2 runs (8 atoms): 6 s (36 k-points) and 11 s (147 k-points) on 4 vCPUs (AMD EPYC).", "Our DFT code, r²SCAN single point with band energies, 2 runs (8 atoms, 36 k-points): 6 s (bands at 7 k-points) and 11 s (bands at 39 k-points) on 4 vCPUs (AMD EPYC).", "Our DFT code, r²SCAN DFPT Γ-point phonons, permittivity and Born charges with their ground state (8 atoms, 5×5×5 k-mesh, further k-points of its own for the field's response): 41 s on 16 vCPUs (AMD EPYC)."]}}